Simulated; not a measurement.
{"formula": "In3SeF7", "space_group": "P3m1", "property": "effective masses", "method": {"name": "r²SCAN+rVV10 without spin–orbit coupling or phonons, as the bare bands' conductivity masses, averaged over each edge's carriers at 300 K", "program": "The DFT code and BoltzTraP2 26.3.1", "known_error": "We have no test on bands as narrow as its holes', whose masses depend strongly on the functional, and whose real carriers often hop as small polarons, while in our tests the electrons' masses of 12 semiconductors were 8% off HSE06's."}, "notes": ["A carrier's mass is the harmonic mean over directions.", "The distance to the next band is the least at one k-point, among the states within 0.1 eV of the edge.", "Spin–orbit coupling on its heavy atoms can change the masses markedly.", "Spin–orbit coupling splits a degenerate valence top, and can make the holes' density-of-states mass lighter.", "The remaining notes are on the crystal's structure and ground state.", "The gap of a halide in r²SCAN+rVV10 is typically 25 to 35% too narrow, by our tests."], "values": {"electron_mass_mₑ": 0.56, "electron_masses_by_direction_mₑ": {"in the ab plane": 0.53, "along c": 0.63}, "electron_density_of_states_mass_mₑ": 0.55, "effective_density_of_conduction_states_at_300_K_per_cm3": 1e+19, "conduction_bottom_at": "Γ", "distance_to_the_next_conduction_band_eV": 2.59, "hole_mass_mₑ": 4.1, "hole_masses_by_direction_mₑ": {"in the ab plane": 6.8, "along c": 2.3}, "hole_density_of_states_mass_mₑ": 11, "effective_density_of_valence_states_at_300_K_per_cm3": 9.2e+20, "valence_top_at": "A", "distance_to_the_next_valence_band_eV": 0.0}, "structure": {"cell": {"a": 6.814, "c": 5.673}, "sites": [["In", "3d", 0.1623, 0.8377, 0], ["Se", "1a", 0, 0, 0.3099], ["F", "1b", "1/3", "2/3", 0.8115], ["F", "3d", 0.4823, 0.5177, 0.1498], ["F", "3d", 0.8566, 0.1434, 0.8036]], "relaxed_in": "r²SCAN+rVV10", "starting_structure": "a calculated one from the Alexandria database"}, "ground_state": {"method": "r²SCAN+rVV10", "program": "dft", "energy_above_hull_meV_per_atom": 141, "magnetic_order": "none"}, "notes_on_the_results": {"notes": ["Two bands meet at the valence top, to within 5 meV."]}, "run_times": {"this_property": ["r²SCAN+rVV10 single point with band energies (11 atoms, 48 k-points, bands at 37 k-points): 17 s on 4 vCPUs (AMD EPYC).", "r²SCAN+rVV10 single point with band energies, 4 runs (11 atoms, 48 k-points): from 11 s (bands at 213 k-points) to 18 s (bands at 320 k-points) on 16 vCPUs (AMD EPYC), summing to 58 s.", "BoltzTraP2, band interpolation and Boltzmann transport (11 atoms, 4 bands, 471 irreducible k-points): 6 s on 4 vCPUs (AMD EPYC).", "Together these used 17 vCPU-minutes."]}}